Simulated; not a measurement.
{"property": "capture of carriers at a defect's level", "host": "3C-SiC", "formula": "SiC", "space_group": "F-43m", "defect": "Sc on a site of Si", "symbol": "Sc_Si", "level": "(0/-1)", "series": ["Capture at the levels of Sc_Si in 3C-SiC", "Capture at the (0/-1) level of Sc_Si in 3C-SiC, alone and with a neighbouring defect", "Capture at the (0/-1) level of defects on a site of Si in 3C-SiC", "Capture at the (0/-1) level of Sc on a group-IV site, in several hosts"], "method": "Every value is calculated by DFT, and not measured, in our plane-wave PAW DFT code. Each is under its method's name: the screened hybrid HSE06; DD-r²SCAN, which is r²SCAN with a share of 1/ε∞ = 0.153 of unscreened exact exchange; the middle-range hybrid HISS; or plain r²SCAN, whose gap is too narrow. The cell has 216 sites, on r²SCAN's lattice, with a shifted 2×2×2 k-mesh and smooth cutoffs centred on 390 eV (HSE06, DD-r²SCAN, HISS and r²SCAN). Each charge's start came from a search of many sites, shapes and spins in r²SCAN and HSE06. HSE06 relaxed those starts. To find two states that a downhill path joins, one charge's structure is then given the other charge and relaxed. Each method relaxed both states at those spins, and followed each along the line through the minima, with closed shells kept unpolarised. Lower electronic states were searched for at both minima's structures, and not at the other points. The points take a looser SCF tolerance than the default, which moved a test's energy by under 0.2 meV. Where the carrier leaves its orbital on the defect, the difference of the two curves is extended as a straight line. Levels have Kumagai and Oba's correction (Phys. Rev. B 89, 195205), and count from that method's own band edges. The ions beyond the cell are added, as a second vibration that a point charge displaces, to the relaxation energies, Huang–Rhys factors, light, barriers and cross-sections. Cross-sections follow Alkauskas, Yan and Van de Walle (Phys. Rev. B 90, 075202), on each method's anharmonic curves. All take HSE06's electron–phonon coupling with the bands within 26 meV of the edge, uncorrected for the cell's charge, and a point charge's Sommerfeld factor at HSE06's harmonic mean mass. That analysis is by our own code. There is no spin–orbit coupling, dispersion term, vibrational entropy or narrowing of the gap by vibrations.", "lab_check": {"result": "This kind missed most of the marks that were set before it was compared with measurements. Only its levels passed. The figures are HSE06's, mostly for Si, Ge and GaN, and no gate oxide or silicon nitride was checked.", "levels": "Passed in HSE06 and DD-r²SCAN, and missed in the other two. 55 of 57 were found, and missed by 0.13 eV on average (10% of the gap), and by up to 0.67. DD-r²SCAN's missed by 0.13, HISS's by 0.18 and r²SCAN's by 0.28. Differences within a host missed by 0.14 eV, which is 90% of their mean size, though those over 0.2 eV had the right sign in 93% of pairs. The only three in oxides (Ga₂O₃ and ZnO) were all about 0.4 eV too shallow (34 to 71% of their depth). HSE06's gaps of GaN and AlN are 8% too narrow, and the other hybrids' 5 to 16% too wide. Oxides' gaps may be further off.", "relaxation_energies": "Missed. 20 were too large by 0.17 eV on average (53% of the measured mean), as an offset and not a factor, and the other hybrids' were larger still. In GaN about 0.07 eV of that comes from how the measured ones are defined. Changes within a host were good to 28%, and those over 0.1 eV had the right sign in 96% of pairs. Ten phonon energies were 37% too low, largely as they leave out the ions beyond the cell.", "light": "Missed. All 16 energies were too low, by 0.45 eV on average (17%; DD-r²SCAN's missed by 12% and HISS's by 11%) and by up to 1.3 in ZnO, though changes over 0.2 eV within a host all had the right sign. Ten widths in GaN were within 11% on average, but their order was unreliable.", "cross_sections": "Missed badly. 30 of 44 got a value. The 16 that release under three times their relaxation energy were off by a median factor of 10, and by up to 10⁵. The other 14 were off by a median factor of about 6,000, and by up to 10¹⁰ or more, nearly all too low, as were all 7 at attractive centres.", "barriers": "Missed. The cross-sections' own had a value for only 11, which missed by 0.02 eV on average, or as much as their size. Of the 16 classical barriers on the curves, 8 were under 0.1 eV, and the rest were 0.12 to 2.3 eV. So a high barrier or a small cross-section here doesn't show that the real capture is slow."}, "known_error": "A random sample, of 69 levels of 25 defects, was repeated in HSE06 in a cell about twice as large, at one k-point. In gaps over 2 eV the levels moved by 0.3% of the gap on average, the relaxation energies by 1.5% of their mean and the barriers by 5% of theirs. In narrower gaps those were 1.3%, 7% and 27%, the last mostly in a few cases. Cross-sections typically moved under twofold, but at worst by over 10⁵ (in Ge). By the later, fuller set of those repeats, about one in nine distances between the minima, and one in seven Huang–Rhys factors, moved by 10% or more. Searching 26 crossings in all coordinates changed their barriers by about 20% of their mean, and lowered 5 by over 0.1 eV. In a small cell, VASP's HSE06 repeated 172 sums of the two relaxation energies to 0.3% of their mean in the wider gaps, and to 0.5% in the narrower. In one more it ended in another electronic state, and was 55% higher. A barrier that rests on an extended curve is rough. Searching 47 defects again, with three times the random moves, found a state that was over 0.1 eV lower at 5 of their 154 stable charges (3%), all in oxides.", "definitions": "Q is the mass-weighted distance along the straight line from the higher charge's minimum (x = 0) to the lower's (x = 1). A charge's relaxation energy is its energy at the other's structure above its own minimum. Its phonon energy is from the cell's curvature along Q about that minimum, and its Huang–Rhys factor counts the phonons in its relaxation. A barrier on the curves is the least classical energy at which the two states meet, with the carrier at its band's edge. Tunnelling or a crossing off the line can make a real activation energy far lower, and a repulsive centre's field adds to it. Marcus's is (released − λ)²/4λ, for the mean relaxation energy λ, where the two are within twofold. A capture is inverted if it releases more than the final charge's relaxation energy. Light's energies are vertical ones, between the level and that band's edge. They're given where they lie in the gap and both charges keep the carrier on the defect, and don't show that it glows. A width is at half height, for a Gaussian. It takes one vibration along the line for all those in the cell, and so is narrower than they would give wherever soft and stiff ones both take part. A cross-section is for direct capture by many phonons alone, into one final structure, and is the coefficient over √(3kT/m), with the density-of-states mass. It leaves out capture through excited or hydrogen-like states, other vibrations, Auger capture and light, so a real one can be far larger. The carrier is taken to be in its band, though many oxides trap holes by themselves. A host's atom between the sites, with an empty site beside it, has sometimes just swung aside by about 1 Å, with its bonds whole. A small v is a vacancy.", "band_gap_eV": {"HSE06": 2.23, "DD-r²SCAN": 2.6, "HISS": 2.75, "r²SCAN": 1.72}, "level_above_valence_band_eV": {"HSE06": 0.55, "DD-r²SCAN": 0.73, "HISS": 0.81, "r²SCAN": 0.29}, "distance_between_the_minima_u½Å": {"HSE06": 1.18, "DD-r²SCAN": 1.2, "HISS": 1.19, "r²SCAN": 1.09}, "longest_move_of_an_atom_Å": {"HSE06": 0.16, "DD-r²SCAN": 0.16, "HISS": 0.16, "r²SCAN": 0.15}, "part_of_each_relaxation_energy_from_ions_beyond_the_cell_eV": 0.08, "states": [{"charge": 0, "net_spin_μB": 1, "structure_in_HSE06": "One Sc lies on a 4-fold site of Si, with 4 C at 2.10 to 2.17 Å.", "relaxation_is_a_rough_one_from_an_extended_curve_in": "r²SCAN", "relaxation_energy_eV": {"HSE06": 0.4, "DD-r²SCAN": 0.44, "HISS": 0.52, "r²SCAN": 0.31}, "phonon_energy_meV": {"HSE06": 47, "DD-r²SCAN": 48, "HISS": 53, "r²SCAN": 42}, "Huang_Rhys_factor": {"HSE06": 7.5, "DD-r²SCAN": 8.1, "HISS": 9.1, "r²SCAN": 6.1}}, {"charge": -1, "net_spin_μB": 0, "structure_in_HSE06": "One Sc lies on a 4-fold site of Si, with 4 C at 2.10 Å.", "relaxation_energy_eV": {"HSE06": 0.49, "DD-r²SCAN": 0.52, "HISS": 0.57, "r²SCAN": 0.41}, "phonon_energy_meV": {"HSE06": 50, "DD-r²SCAN": 51, "HISS": 54, "r²SCAN": 48}, "Huang_Rhys_factor": {"HSE06": 8.9, "DD-r²SCAN": 9.3, "HISS": 9.7, "r²SCAN": 7.5}}], "electron_capture": {"reaction": "Sc_Si(0) + e⁻ → Sc_Si(-1)", "centre": "neutral", "energy_released_eV": {"HSE06": 1.67, "DD-r²SCAN": 1.87, "HISS": 1.94, "r²SCAN": 1.44}, "Marcus's_barrier_eV": {"HSE06": 0.84, "DD-r²SCAN": 1.02, "HISS": 0.9, "r²SCAN": 0.81}, "emitted_light_eV": {"HSE06": 1.18, "DD-r²SCAN": 1.36, "HISS": 1.38, "r²SCAN": 1.03}, "its_width_at_0_K_eV": {"HSE06": 0.41, "DD-r²SCAN": 0.42, "HISS": 0.45, "r²SCAN": 0.39}, "absorbed_light_that_frees_the_carrier_eV": {"HSE06": 2.08, "DD-r²SCAN": 2.31, "HISS": 2.47}, "doubts_on_the_cross_section": "In HSE06 the capture releases over three times its relaxation energy, where one vibration gives far too little, and other routes usually take over.", "direct_multiphonon_cross_section_at_300_K_cm²": {"HSE06": 1.3e-20, "DD-r²SCAN": 9e-22, "HISS": 1.3e-21, "r²SCAN": 8e-20}, "its_range_among_the_hybrids_in_decades": 1.2, "in_HSE06": {"coupling_eV_per_u½Å": 0.016, "coupling_taken_at": "Sc_Si(-1)", "Sommerfeld_factor_at_300_K": 1.0, "coefficient_at_300_K_cm³_per_s": 2.7e-13, "cross_section_cm²": {"150 K": 5.9e-21, "450 K": 4.2e-20}, "its_activation_energy_near_300_K_eV": 0.06}}, "hole_capture": {"reaction": "Sc_Si(-1) + h⁺ → Sc_Si(0)", "centre": "attractive", "energy_released_eV": {"HSE06": 0.55, "DD-r²SCAN": 0.73, "HISS": 0.81, "r²SCAN": 0.29}, "barrier_rests_on_an_extended_curve_in": "HSE06, DD-r²SCAN, HISS and r²SCAN", "barrier_on_the_curves_eV": {"HSE06": 0.02, "DD-r²SCAN": 0.07, "HISS": 0.05, "r²SCAN": 0.0}, "Marcus's_barrier_eV": {"HSE06": 0.01, "DD-r²SCAN": 0.03, "HISS": 0.03, "r²SCAN": 0.0}, "emitted_light_eV": {"HSE06": 0.15, "DD-r²SCAN": 0.29, "HISS": 0.28}, "absorbed_light_that_frees_the_carrier_eV": {"HSE06": 1.05, "DD-r²SCAN": 1.24, "HISS": 1.38, "r²SCAN": 0.69}, "doubts_on_the_cross_section": "A value over 2.5e-14 cm² passes what s-wave scattering allows at 300 K, so it only shows that the capture is very fast.", "direct_multiphonon_cross_section_at_300_K_cm²": {"HSE06": 1.2e-13, "DD-r²SCAN": 5.1e-14, "HISS": 6.2e-14, "r²SCAN": 1.4e-13}, "its_range_among_the_hybrids_in_decades": 0.4, "in_HSE06": {"coupling_eV_per_u½Å": 0.041, "coupling_taken_at": "Sc_Si(0)", "Sommerfeld_factor_at_300_K": 11.0, "coefficient_at_300_K_cm³_per_s": 1.1e-06, "cross_section_cm²": {"150 K": 2.3e-13, "450 K": 8.4e-14}, "its_activation_energy_near_300_K_eV": -0.02}}, "agreement_between_methods": {"the_level_lies": {"in the gap's lower half": "HSE06, DD-r²SCAN, HISS and r²SCAN"}, "the_lower_barrier_on_the_curves_is": {"the hole's": "HSE06, DD-r²SCAN, HISS and r²SCAN"}, "the_electron's_capture_is": {"inverted": "HSE06, DD-r²SCAN, HISS and r²SCAN"}, "the_hole's_capture_is": {"inverted": "HSE06, DD-r²SCAN and HISS", "not inverted": "r²SCAN"}, "range_of_λ_among_the_hybrids_as_percent_of_its_mean": 20}, "atoms_in_HSE06": {"orbital_that_takes_the_carrier": "By Löwdin's projections at x = 0.5 and one k-point, which can make like atoms differ, it has 49% on C4 (mostly p), 13% on Sc1 (mostly d), 6% on C7 (mostly p), 6% on C8 (mostly p) and 6% on C9 (mostly p), and 7% on the half of the atoms that is furthest from the defect.", "bonds_and_near_distances_that_change_most_Å_from_0_to_-1": ["C4–Sc1 2.168 → 2.105", "Si1–C4 1.875 → 1.833", "Si3–C4 1.875 → 1.833", "Si2–C4 1.875 → 1.833", "C5–Si2 1.877 → 1.900", "Si3–C6 1.877 → 1.900"], "columns": "atom | place at x = 0, in Å from the defect's middle | move to x = 1, in Å | moments at x = 0 and 1, in μB | Bader charges likewise", "nearest_atoms": ["Sc1 | 0.00 0.00 0.00 | -0.06 0.06 0.06 | 0.13 0.00 | 1.77 1.78", "C1 | -1.25 -1.14 1.25 | -0.02 -0.02 0.02 | 0.01 0.00 | -2.73 -2.76", "C2 | 1.14 1.25 1.25 | 0.02 0.02 0.02 | 0.01 0.00 | -2.73 -2.76", "C3 | -1.25 1.25 -1.14 | -0.02 0.02 -0.02 | 0.01 0.00 | -2.73 -2.76", "C4 | 1.25 -1.25 -1.25 | -0.09 0.09 0.09 | 0.45 0.00 | -2.34 -2.76", "Si1 | 2.18 -2.18 0.09 | -0.04 0.04 -0.05 | 0.04 0.00 | 2.85 2.86", "Si2 | -0.09 -2.18 -2.18 | 0.05 0.04 0.04 | 0.04 0.00 | 2.85 2.86", "Si3 | 2.18 0.09 -2.18 | -0.04 -0.05 0.04 | 0.04 0.00 | 2.85 2.86", "C5 | -1.15 -1.03 -3.21 | 0.01 0.00 0.00 | 0.00 0.00 | -2.85 -2.85", "C6 | 3.21 1.15 -1.03 | 0.00 -0.01 0.00 | 0.00 0.00 | -2.85 -2.85", "C7 | 1.04 -3.24 -3.24 | -0.01 0.00 0.00 | 0.05 0.00 | -2.81 -2.86", "C8 | 3.24 -3.24 -1.04 | 0.00 0.00 0.01 | 0.05 0.00 | -2.81 -2.86", "C9 | 3.24 -1.04 -3.24 | 0.00 0.01 0.00 | 0.05 0.00 | -2.81 -2.86"]}, "curves_in_HSE06": {"columns": "x | Q in u½Å | the cell's energy in eV above its own minimum, of Sc_Si(0) | of Sc_Si(-1). Brackets mark a point that the curve leaves out, as one charge's electrons are changing their state there or before it, and a dash one that wasn't obtained.", "points": ["-2.59 | -3.06 | 2.588 | 4.839", "-1.89 | -2.24 | 1.395 | 3.264", "-1.25 | -1.47 | 0.603 | 2.019", "-0.62 | -0.74 | 0.149 | 1.072", "0.00 | 0.00 | 0.000 | 0.412", "0.25 | 0.30 | 0.023 | 0.232", "0.50 | 0.59 | 0.089 | 0.103", "0.75 | 0.89 | 0.192 | 0.026", "1.00 | 1.18 | 0.324 | 0.000", "1.58 | 1.87 | (0.450) | 0.140", "2.20 | 2.60 | – | 0.599", "2.84 | 3.36 | – | 1.399", "3.51 | 4.15 | – | 2.599"]}, "host_crystal": {"primitive_cell_Å": ["2.1783 -2.1783 0.0000", "-2.1783 0.0000 -2.1783", "2.1783 2.1783 0.0000"], "supercell_matrix": [[-3, 0, 3], [-3, 0, -3], [-3, -6, -3]], "nearest_image_Å": 13.1, "means_over_directions_in_r²SCAN": {"optical_permittivity": 6.55, "static_permittivity": 9.86, "mean_longitudinal_optical_phonon_meV": 121}, "masses_of_one_band_and_valley_in_HSE06": {"electron": {"density_of_states": 0.32, "harmonic_mean": 0.28}, "hole": {"density_of_states": 1.7, "harmonic_mean": 0.46}}}, "run_times": ["HSE06 relaxation and search for lower electronic states in our DFT code, 3 runs (216 atoms): 27 to 35 s each on one H100.", "HSE06 in our DFT code: both charges' relaxations, the points of both curves, and the searches for lower electronic states (216 atoms): 276 s on one H100.", "HSE06 relaxation of the perfect supercell, and band edges in the primitive cell, in our DFT code (216 atoms): 14 s on one H200.", "HSE06 electron–phonon couplings with the band edges in our DFT code (216 atoms): 132 s on one H100.", "DD-r²SCAN in our DFT code: both charges' relaxations, the points of both curves, and the searches for lower electronic states (216 atoms): 289 s on one H100.", "DD-r²SCAN relaxation of the perfect supercell, and band edges in the primitive cell, in our DFT code (216 atoms): 19 s on one H200.", "HISS in our DFT code: both charges' relaxations, the points of both curves, and the searches for lower electronic states (216 atoms): 284 s on one H100.", "HISS relaxation of the perfect supercell, and band edges in the primitive cell, in our DFT code (216 atoms): 27 s on one H200.", "r²SCAN in our DFT code: both charges' relaxations, the points of both curves, and the searches for lower electronic states (216 atoms): 1,439 s on 32 vCPUs (Intel Xeon 6975P-C).", "r²SCAN relaxation of the perfect supercell, and band edges in the primitive cell, in our DFT code (216 atoms): 22 s on 32 vCPUs (AMD EPYC)."]}